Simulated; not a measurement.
{"title": "Cd dissolved in TiSi", "series": ["Cd in silicides, between the sites", "Cd in silicides, on a metal's site", "Cd in silicides, on a non-metal's site", "Guests in TiSi, between the sites", "Guests in TiSi, on the Si site", "Guests in TiSi, on the Ti site"], "method": "Plane-wave PAW DFT in our DFT code, in a neutral periodic cell of the ideal crystal, of fixed size, at 0 K, with no zero-point energy or spin–orbit coupling. The learned potential PET-MAD-S 1.6 proposed starting structures, and gives none of the values. r²SCAN relaxed them with quicker settings: a 2×2×2 k-mesh, a smearing of 0.2 eV, coarser grids, larger cores for a host's late metals, and plane waves that fade out around 390 eV. r²SCAN's energies are single points at those structures, on a 6×6×5 mesh (interpolated from a coarser one) with that cutoff at 390 eV and a search for lower electronic and magnetic states, and are extrapolated from a smearing of 0.1 eV to none. PBEsol, RPBE and optB86b-vdW gave single points on the coarse mesh, with spin only where r²SCAN has moments and with those structures stretched to each one's own lattice, and take r²SCAN's correction for the mesh.", "definitions": "A solution energy is that of putting one guest atom in the crystal, and is positive where that costs energy. The guest comes from hexagonal close-packed Cd. A removed host atom goes to a reservoir at either of two limits. Each is where the host meets that pure element (hexagonal close-packed Ti; diamond-cubic Si) or, if that comes first, where the other element's vacancies cost nothing. Each method has its own limits, which are named as in r²SCAN. These are outer bounds, which ignore antisites, the host's other compounds and any that the guest would form. A relaxation volume is by how much the defect would swell the crystal at a fixed shape (which the bulk modulus also assumes), from the cell's pressure. The strain energy is roughly what that swelling would take off the solution energy, and hasn't been taken off. A route's highest saddle includes the making of any vacancy, and so is its activation energy in equilibrium, along its easiest direction. Routes and sites that aren't listed aren't compared, and may be lower.", "known_errors": "These solution energies haven't been checked against measurements. Interstitials' barriers in compounds haven't been checked against measurements. In compounds, activation energies were on average 51% off the measured ones, and 9 of 10 were too high. That misses our mark for the values. In tests, a final mesh 1.6 times as dense moved 9 solution energies by 0.03 eV on average (0.9% of their size, and 0.06 eV at most). Cells of twice the size moved 15 solution energies by 0.05 eV on average (1.4% of their size, and 0.19 eV at most). VASP in our DFT code's place moved 9 solution energies by 0.01 eV on average (0.3% of their size, and 0.03 eV at most).", "doubts": ["Some of these results are doubtful; see the notes after them."], "host": {"name": "TiSi", "structure": "FeB type", "space_group": "Pnma (62)", "r²SCAN lattice constants, Å": [6.507, 3.631, 4.99], "r²SCAN bulk modulus, GPa": 155, "supercell": "96 sites, at least 11.91 Å from their images", "formation energy, eV per atom": {"r²SCAN": -0.81, "PBEsol": -0.85, "RPBE": -0.74, "optB86b-vdW": -0.77}, "r²SCAN mean Bader charges, e": {"Ti": 1.26, "Si": -1.26}, "r²SCAN chemical potentials, in eV from the pure elements'": {"Ti-rich": {"Ti": 0.0, "Si": -1.61}, "Si-rich": {"Ti": -1.61, "Si": 0.0}}}, "sites": {"on the Ti site": {"solution energy, eV": {"against pure Ti": {"r²SCAN": 3.99, "PBEsol": 3.8, "RPBE": 3.73, "optB86b-vdW": 3.77}, "Ti-rich": {"r²SCAN": 3.99, "PBEsol": 3.8, "RPBE": 3.73, "optB86b-vdW": 3.77}, "Si-rich": {"r²SCAN": 2.38, "PBEsol": 2.09, "RPBE": 2.25, "optB86b-vdW": 2.23}}, "agreement": "r²SCAN, PBEsol, RPBE and optB86b-vdW put its value against pure Ti from 3.73 to 3.99 eV, a spread of 7% of r²SCAN's value.", "in r²SCAN": {"guest's nearest atoms' distances, Å": {"Si": [2.57, 2.65, 2.66, 2.71, 2.71, 2.86, 2.87], "Ti": [3.1, 3.11, 3.19, 3.19, 3.33, 3.33]}, "guest's Bader charge, e": 0.28, "guest's Bader volume, Å³": 16.2, "guest's moment, μB": 0.0, "relaxation volume, Å³": 7.5, "those distances in the perfect crystal, Å": {"Si": [2.56, 2.57, 2.57, 2.57, 2.57, 2.72, 2.76], "Ti": [3.19, 3.19, 3.23, 3.23, 3.23, 3.23]}, "guest's distance from the site, Å": 0.14, "largest move of a host atom, Å": 0.14, "strain energy of the fixed cell, eV": 0.02, "atoms around the guest (x y z from it, Å)": "Si -0.82 0.00 -2.44; Si -1.40 -1.85 1.29; Si -1.40 1.86 1.28; Si 1.98 -1.84 0.18; Si 1.98 1.84 0.18; Si -0.80 0.00 2.74; Si 2.56 0.00 -1.29; Ti -2.22 -1.81 -1.18; Ti -2.22 1.82 -1.18; Ti 1.07 -1.81 -2.39; Ti 1.07 1.82 -2.39; Ti 1.04 -1.81 2.59; Ti 1.04 1.82 2.59; Ti -3.21 0.00 1.33"}}, "on the Si site": {"solution energy, eV": {"against pure Si": {"r²SCAN": 2.68, "PBEsol": 2.69, "RPBE": 2.62, "optB86b-vdW": 2.56}, "Ti-rich": {"r²SCAN": 1.07, "PBEsol": 0.99, "RPBE": 1.14, "optB86b-vdW": 1.02}, "Si-rich": {"r²SCAN": 2.68, "PBEsol": 2.69, "RPBE": 2.62, "optB86b-vdW": 2.56}}, "agreement": "r²SCAN, PBEsol, RPBE and optB86b-vdW put its value against pure Si from 2.56 to 2.69 eV, a spread of 5% of r²SCAN's value.", "in r²SCAN": {"guest's nearest atoms' distances, Å": {"Si": [2.5, 2.5], "Ti": [2.64, 2.68, 2.68, 2.69, 2.69, 2.87, 2.89]}, "guest's Bader charge, e": -0.94, "guest's Bader volume, Å³": 20.2, "guest's moment, μB": 0.0, "relaxation volume, Å³": 10.1, "those distances in the perfect crystal, Å": {"Si": [2.39, 2.39], "Ti": [2.56, 2.57, 2.57, 2.57, 2.57, 2.72, 2.76]}, "guest's distance from the site, Å": 0.11, "largest move of a host atom, Å": 0.19, "strain energy of the fixed cell, eV": 0.03, "atoms around the guest (x y z from it, Å)": "Si -0.61 1.84 1.57; Si -0.62 -1.84 1.57; Ti 0.91 0.00 -2.48; Ti -1.53 1.92 -1.07; Ti -1.53 -1.92 -1.07; Ti 1.87 1.92 0.20; Ti 1.87 -1.92 0.20; Ti 0.82 0.00 2.75; Ti -2.48 0.00 1.50; Si 3.18 0.00 -0.94; Si -3.25 0.00 -0.94"}}, "added, as an interstitial": {"solution energy, eV": {"r²SCAN": 5.88, "PBEsol": 5.59, "RPBE": 5.57, "optB86b-vdW": 5.59}, "agreement": "r²SCAN, PBEsol, RPBE and optB86b-vdW put it from 5.57 to 5.88 eV, a spread of 5% of r²SCAN's value.", "in r²SCAN": {"form": "The guest is on a site of Si, 0.14 Å from its centre. An atom of Si (2.4 Å from the guest) lies off the sites, 2.33 Å from an atom of Ti.", "guest's nearest atoms' distances, Å": {"Si": [2.39, 2.5, 2.5], "Ti": [2.66, 2.66, 2.76, 2.79, 2.91, 2.91, 2.94]}, "guest's Bader charge, e": -0.69, "guest's Bader volume, Å³": 18.7, "guest's moment, μB": 0.0, "relaxation volume, Å³": 27.1, "atoms around the guest (x y z from it, Å)": "Si -1.21 0.00 2.06; Si -0.73 1.87 -1.50; Si -0.73 -1.87 -1.50; Ti 1.82 -1.93 -0.12; Ti 1.82 1.93 -0.12; Ti 0.70 0.00 -2.67; Ti 1.08 0.00 2.58; Ti -1.69 2.11 1.09; Ti -1.69 -2.11 1.09; Ti -2.57 0.00 -1.42; Si 3.16 0.00 1.01", "strain energy of the fixed cell, eV": 0.25}}}, "compared": {"Ti-rich": {"lowest of these sites": {"r²SCAN": "Si site", "PBEsol": "Si site", "RPBE": "Si site", "optB86b-vdW": "Si site"}, "each route's highest saddle over the guest on its lowest site, eV": {"as an interstitial": {"r²SCAN": 7.17, "PBEsol": 6.92, "RPBE": 6.61, "optB86b-vdW": 6.77}, "by Si vacancies": {"r²SCAN": 4.25, "PBEsol": 4.25, "RPBE": 3.85, "optB86b-vdW": 4.1}}, "lowest of these routes": {"r²SCAN": "by Si vacancies", "PBEsol": "by Si vacancies", "RPBE": "by Si vacancies", "optB86b-vdW": "by Si vacancies"}}, "Si-rich": {"lowest of these sites": {"r²SCAN": "Ti site", "PBEsol": "Ti site", "RPBE": "Ti site", "optB86b-vdW": "Ti site"}, "each route's highest saddle over the guest on its lowest site, eV": {"as an interstitial": {"r²SCAN": 5.87, "PBEsol": 5.81, "RPBE": 5.5, "optB86b-vdW": 5.56}, "by Si vacancies": {"r²SCAN": 6.17, "PBEsol": 6.56, "RPBE": 5.7, "optB86b-vdW": 5.98}}, "lowest of these routes": {"r²SCAN": "as an interstitial", "PBEsol": "as an interstitial", "RPBE": "as an interstitial", "optB86b-vdW": "as an interstitial"}}}, "notes_on_the_results": {"doubts": ["The route by Si vacancies has doubts, which its own record lists."]}, "run_times": ["r²SCAN relaxation of the perfect supercell, in our DFT code (96 atoms): 67 s on 16 vCPUs (AMD EPYC).", "r²SCAN single points at the full cutoff, on the fine mesh with a search for lower electronic states, and on the coarse mesh, in our DFT code, 8 runs (96 to 97 atoms): 22 to 32 s each on one H100.", "single points in PBEsol, RPBE, optB86b-vdW, in our DFT code, 4 runs (96 to 97 atoms): 9 to 23 s each on one H100.", "relaxations of a reference crystal or molecule in each functional, in our DFT code, 8 runs (2 to 8 atoms): 5 to 53 s each on 8 vCPUs (AMD EPYC, AMD EPYC 9755, Intel Xeon 6975P-C).", "a search for single sites' forms with the learned potential PET-MAD-S 1.6, which only proposes structures, 2 runs (96 atoms): 65 to 66 s each on 4 vCPUs (AMD EPYC).", "r²SCAN relaxations of one site, in our DFT code, 2 runs (96 atoms): 56 to 63 s each on 8 vCPUs (AMD EPYC 9755).", "a search for forms and paths with the learned potential PET-MAD-S 1.6, which only proposes structures, 2 runs (97 atoms): 1,047 to 1,110 s each on 8 vCPUs (AMD EPYC, Intel Xeon).", "a stretch of the search for the lowest path, which is many r²SCAN relaxations and elastic bands, in our DFT code (97 atoms): 206 s on one H100."]}